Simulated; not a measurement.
{"formula": "Na2MgMnO4", "space_group": "P2/m", "property": "magnetocrystalline anisotropy and orbital moments", "method": {"name": "r²SCAN with spin–orbit coupling, in the projected form, by second variation", "program": "dft", "known_error": "On insulators with first-row d³ or high-spin d⁵ ions in our tests, it missed the measured anisotropy by up to 0.35 meV per magnetic atom. On eight of those in the DFT code, second variation missed by up to 0.13 meV, which was half of that crystal's measured value, and gave the wrong sign for one with a tiny anisotropy. r²SCAN has no unique form for spins that can tilt. On 60 random magnets with small cells, in the DFT code but with older PAW data and coarser k-meshes, the spin–orbit part in its multicollinear form, which we trust less, differed from the projected form's by a median of 21%, and had the other sign for 6. In the projected form, second variation came within 10% of self-consistent runs for 56 of the 58 of those that had both."}, "notes": ["The anisotropy is for 0 K, and includes the dipolar energy. We haven't tested the orbital moments against measurements.", "An element's sites are numbered as they come in the structure.", "The remaining notes are on the crystal's structure and ground state.", "In our tests on oxides, the gap in r²SCAN with a U missed measured ones by 0.5 eV on average, and was about as often too wide as too narrow.", "r²SCAN+U can choose the wrong magnetic order, or give one to a crystal that really has none."], "caution": "Some of these results are doubtful; see the notes after them.", "structure": {"cell": {"a": 5.162, "b": 2.962, "c": 5.553, "beta": 107.83}, "sites": [["Na", "1a", 0, 0, 0], ["Na", "1e", 0.5, 0.5, 0], ["Mg", "1f", 0, 0.5, 0.5], ["Mn", "1g", 0.5, 0, 0.5], ["O", "2m", 0.2543, 0, 0.6971], ["O", "2n", 0.2858, 0.5, 0.3039]], "relaxed_in": "r²SCAN+U (U = 1.7 eV on Mn)", "starting_structure": "a calculated one, made by putting other elements into a structure from the Materials Project or the Crystallography Open Database and relaxing it with the learned potential PET-OMat"}, "values": {"anisotropy_constant_MJ_per_m3": 0.094, "anisotropy_energy_meV_per_magnetic_atom": 0.048, "easy_axis": "[0.51 0 1]", "hard_axis": "[1 0 −0.19]", "direction_is_clear_of_the_known_error": false, "orbital_moments_μB": {"spins along [0.51 0 1]": {"Mn": -0.014, "O1": 0.002}, "spins along b": {"Mn": -0.011, "O1": 0.002}}}, "ground_state": {"method": "r²SCAN+U", "program": "dft", "energy_above_hull_meV_per_atom": 0, "magnetic_order": "antiferromagnetic"}, "notes_on_the_results": {"notes": ["In the calculated order, spins are parallel out to 2.96 Å, and opposed in all of the Mn–Mn pairs at 5.16 Å and in all at 5.55 Å. The real crystal's pattern can be another.", "Spin–orbit coupling is added to the collinear state by second variation. In r²SCAN the spin moments within atomic spheres are Mn ±2.55, O1 ±0.04 μB. This calculation leaves out the U, so its moments and gap differ from the ground state's. Without spin–orbit coupling, and on a rough k-mesh, the gap is about 1.9 eV.", "The easiest direction comes out as [0.51 0 1]. Spins along b cost 0.048 meV per magnetic atom more, and along [1 0 −0.19], the hardest, 0.053. The barrier between the first two is K = 0.094 MJ/m³. K is less than semilocal functionals usually miss by in an insulator, so which direction is easier isn't settled.", "In meV per magnetic atom, the energy along b less that along [0.51 0 1] is made of +0.103 from spin–orbit coupling in second variation and −0.056 from the dipolar fields between the atoms (without a sample's shape). Half the change in each element's spin–orbit energy is Na +0.000, Mg +0.000, Mn +0.103, O +0.001. That splits what two elements cause together equally between them, and would add up to the first part if second order were exact.", "Orbital moments are means over a site's atoms, projected on orthogonalised (Löwdin) atomic orbitals, in second variation, and positive where parallel to the atom's spin.", "The dipolar part is summed over the spin density of the run without spin–orbit coupling. It leaves out each atom's field on itself, taking an atom to be all the points that lie nearest to it. With touching spheres as the atoms, it would be −0.051 meV per magnetic atom, in place of −0.056.", "In its projected form, r²SCAN sees the spin density only along the direction that is being tested, so a tilt of the spins away from that direction has no exchange field.", "The finest k-mesh has 560 points, with a smearing of 0.05 eV. The directions are compared by their free energies at that smearing. The PAW data and the cutoff, of 594 eV, are the defaults of the DFT code."]}, "run_times": {"this_property": ["r²SCAN single point (16 atoms, 70 k-points, spin-polarised): 9 s on 4 vCPUs (Intel Xeon).", "NumPy and SciPy, dipolar sum over the spin density: 6 s on 4 vCPUs (Intel Xeon).", "r²SCAN single point with force-theorem magnetic anisotropy, continued from the converged state, 2 runs (16 atoms, 70 k-points, spin-polarised): 37 s and 2.8 min (560-point k-mesh for the non-self-consistent bands) on 4 vCPUs (Intel Xeon).", "Together these used 14 vCPU-minutes."]}}